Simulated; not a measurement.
{"formula": "Pd13Bi3", "space_group": "Amm2", "property": "orbital make-up of the electronic states", "method": {"name": "r²SCAN, with Löwdin's projections of the states", "program": "our DFT code", "known_error": "In our tests on 61 crystals, our DFT code and VASP agreed within 0.05 eV on a centre and 1 point on a share nine times in ten, but another choice of orbitals often changes a share by 10 to 60% of itself, and typically moves a centre by 0.1 eV, or by 0.3 for an early metal's d and 0.7 for a metal's p."}, "notes": ["Our DFT code projects the states on free atoms' orbitals, made orthogonal by Löwdin's method, and our own script averages over energy, so counts and shares are approximate.", "A shell's centre is the mean energy of the middle 80% of its filled states, over all its element's atoms, and its marks are the means around their 10% and 90% points. Its count includes its share of the bonds, so a formally empty shell has one too.", "Energies are from the Fermi level, and states are counted down to −12 eV, or −17 for Bi 6s and Bi 6p. A shell may have gaps between its marks, so its centre is a mean and needn't be a level. Weight in a distant band can pull a mark far out, and the centre too.", "Densities of states are of both spins, and are converged to about 5%, except beside narrow peaks and in dips. Those at the Fermi level are averaged over about 0.1 eV, so beside a steep edge they take in its tail.", "The rest of the states lies in shells that aren't named, such as most elements' outer s, or in no orbital, as between the atoms. Most metals' empty p shells aren't projected on, so their neighbours' counts and shares take in part of that weight.", "These states are calculated without spin–orbit coupling, which would split Bi 6p."], "values": {"filled_shells": {"Pd 4d": {"electrons_per_atom": 9.4, "centre_eV": -2.55, "lower_mark_eV": -4.4, "upper_mark_eV": -0.8}, "Bi 6s": {"electrons_per_atom": 1.7, "centre_eV": -11.37, "lower_mark_eV": -12.7, "upper_mark_eV": -2.9}, "Bi 6p": {"electrons_per_atom": 2.9, "centre_eV": -4.49, "lower_mark_eV": -6.0, "upper_mark_eV": -1.4}}, "states_at_the_fermi_level_per_eV_per_atom": 0.41, "mean_states_per_eV_per_atom_in_ranges_from_the_fermi_level": {"−1.5 to 0 eV": 1.39, "−0.3 to 0 eV": 0.49, "0 to 0.3 eV": 0.38, "0 to 1.5 eV": 0.4}, "shares_at_the_fermi_level_percent": {"Pd 4d": 68, "Bi 6p": 15, "Bi 6s": 3, "the rest": 14}, "states_at_the_fermi_level_per_eV_per_atom_of_its_element": {"Pd 4d": 0.35, "Bi 6s": 0.059, "Bi 6p": 0.33}}, "structure": {"cell": {"a": 8.285, "b": 7.891, "c": 8.188}, "sites": [["Pd", "2a", 0, 0, 0], ["Pd", "2a", 0, 0, 0.49], ["Pd", "2b", 0.5, 0, 0.4937], ["Pd", "4c", 0.2452, 0, 0.2604], ["Pd", "4d", 0, 0.2409, 0.2474], ["Pd", "4e", 0.5, 0.2274, 0.7674], ["Pd", "8f", 0.2472, 0.2437, 0.9995], ["Bi", "2b", 0.5, 0, 0.0566], ["Bi", "4c", 0.2319, 0, 0.731]], "relaxed_in": "r²SCAN", "starting_structure": "a calculated one from the Alexandria database"}, "ground_state": {"method": "r²SCAN", "program": "our DFT code", "energy_above_hull_meV_per_atom": 25, "magnetic_order": "none"}, "notes_on_the_results": {"notes": ["Within 1.5 eV of the Fermi level the density of states, per eV and atom and averaged over about 0.1 eV, is highest (1.88) at −1.45 eV. Within 1.5 eV of the Fermi level it is lowest (0.30) at the upper end of that range."]}, "run_times": {"this_property": ["Our DFT code, r²SCAN single point with density of states (16 atoms, 180 k-points, 1,152-point k-mesh for the density of states): 1.9 min on 16 vCPUs (AMD EPYC)."]}}